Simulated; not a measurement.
{"formula": "Pb4(BO3)2(SO4)", "space_group": "P2_1/c", "property": "band gap", "method": {"name": "HSE06, without phonons or spin–orbit coupling, but for the values that name the coupling", "program": "dft", "known_error": "In our tests on 56 compounds of Tl, Pb or Bi, HSE06 without spin–orbit coupling missed the measured gap by 0.5 eV on average, and was usually too wide."}, "notes": ["The change that spin–orbit coupling makes to the gap is from HSE06 made self-consistent with it.", "HSE06's band edges weren't searched for again with the coupling, so its gap with that may really be narrower.", "In our tests on 16 gaps under 4 eV, HSE06 with the coupling was 0.2 eV narrower than measured on average, and it can be 1 eV narrower in an ionic crystal.", "Coordinates of k are in the reciprocal axes of the conventional cell."], "caution": "The crystal's structure or ground state is in some doubt; see the notes after the results.", "structure": {"cell": {"a": 6.983, "b": 15.913, "c": 9.572, "beta": 109.64}, "sites": [["Pb", "4e", 0.0023, 0.1816, 0.4241], ["Pb", "4e", 0.138, 0.062, 0.7944], ["Pb", "4e", 0.35, 0.0682, 0.2014], ["Pb", "4e", 0.4535, 0.6718, 0.9118], ["B", "4e", 0.2044, 0.2447, 0.2267], ["B", "4e", 0.267, 0.5025, 1.0003], ["S", "4e", 0.289, 0.6326, 0.5109], ["O", "4e", 0.0594, 0.2015, 0.7439], ["O", "4e", 0.0925, 0.5961, 0.5051], ["O", "4e", 0.1819, 0.5095, 0.8475], ["O", "4e", 0.2316, 0.0676, 0.5736], ["O", "4e", 0.257, 0.2445, 0.1014], ["O", "4e", 0.2835, 0.1828, 0.3337], ["O", "4e", 0.2983, 0.7236, 0.5514], ["O", "4e", 0.3173, 0.624, 0.3649], ["O", "4e", 0.3904, 0.5667, 0.0764], ["O", "4e", 0.4569, 0.5898, 0.6287]], "relaxed_in": "r²SCAN", "starting_structure": "a measured one from the Crystallography Open Database"}, "values": {"band_gap_eV": 4.21, "gap_type": "indirect", "valence_top_at": "zone-boundary point k = (0, 0.5, 0.5)", "conduction_bottom_at": "Γ", "least_direct_gap_eV": 4.39, "least_direct_gap_at": "Γ", "band_gap_with_spin_orbit_eV": 3.95, "least_direct_gap_with_spin_orbit_eV": 4.13}, "measured": ["Measured: band gap 4.03 eV (monoclinic)."], "ground_state": {"method": "r²SCAN", "program": "dft", "energy_above_hull_meV_per_atom": 2, "band_gap_eV": 3.49, "band_gap_with_spin_orbit_eV": 3.23, "magnetic_order": "none"}, "notes_on_the_results": {"notes": ["The remaining notes are on the crystal's structure and ground state.", "The ground state's band edges weren't searched for again with spin–orbit coupling, so its gap with that may be too wide."]}, "run_times": {"this_property": ["HSE06 single point with band energies (68 atoms, 6 k-points, bands at 6 k-points): 1.8 min on 32 vCPUs (AMD EPYC).", "HSE06 single point (68 atoms, 6 k-points): 36 s on 32 vCPUs (Intel Xeon).", "HSE06+SOC single point (68 atoms, 6 k-points): 8.6 min on 32 vCPUs (Intel Xeon).", "Together these used 5.8 vCPU-hours."]}}